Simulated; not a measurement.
{"formula": "SrCr2As2", "space_group": "I4/mmm", "property": "Raman spectrum", "method": {"name": "harmonic modes at Γ, from force constants by displacements in r²SCAN", "program": "The DFT code, with our own scripts for the modes and their symmetries", "known_error": "In our tests on 8 metals, half of 23 measured Raman lines were met within 2.1%, but three were 13 to 15% off."}, "notes": ["Only a few kinds of bond are examined in naming a mode's motion, so it may also stretch others.", "The lines' areas aren't calculated.", "Scattering by magnons is left out.", "The k-points can move a metal's low modes far: in our tests a denser mesh raised one by half in one metal, and made a large imaginary one real in another.", "The remaining notes are on the crystal's structure and ground state.", "r²SCAN can give a metal moments that are too large, or that the real one lacks, and can choose the wrong order.", "r²SCAN's large moments on Cr made several metals' volumes over 5% too large in our tests."], "caution": "Some of these results are doubtful; see the notes after them.", "structure": {"cell": {"a": 4.099, "c": 12.428}, "sites": [["Sr", "2a", 0, 0, 0], ["Cr", "4d", 0, 0.5, 0.25], ["As", "4e", 0, 0, 0.3677]], "relaxed_in": "r²SCAN", "starting_structure": "a calculated one from the Materials Project"}, "values": {"lines_allowed_by_symmetry": 4, "strongest_line_cm-1": null, "strongest_line_percent_of_area": null, "strongest_line_efficiency_1e-9_per_cm_per_sr": null, "total_efficiency_1e-9_per_cm_per_sr": null, "lines": [{"frequency_cm-1": 113, "symmetry": "Eg", "kinetic_energy_and_motion": "As 68%, Cr 32%"}, {"frequency_cm-1": 175, "symmetry": "A1g", "kinetic_energy_and_motion": "As 100%"}, {"frequency_cm-1": 213, "symmetry": "B1g", "kinetic_energy_and_motion": "Cr 100%"}, {"frequency_cm-1": 256, "symmetry": "Eg", "kinetic_energy_and_motion": "Cr 68%, As 32%; stretches Cr–As"}], "optical_modes_by_where_symmetry_allows_them": {"Raman": "A1g + B1g + 2Eg", "infrared": "2A2u + 2Eu"}}, "ground_state": {"method": "r²SCAN", "program": "dft", "energy_above_hull_meV_per_atom": 0, "magnetic_order": "antiferromagnetic"}, "notes_on_the_results": {"notes": ["In r²SCAN the crystal has no gap, so any laser would be in resonance.", "A separate calculation of its harmonic spectrum, by frozen waves, found no imaginary mode at its own wavevectors."]}, "run_times": {"this_property": ["r²SCAN finite-difference Γ-point phonons with their ground state (10 atoms, 432 k-points, spin-polarised): 8.2 min on 16 vCPUs (AMD EPYC)."]}}